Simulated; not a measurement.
{"title": "H₂O(g) → OH* + H*, at neighbouring atoms of two dimers in one row (bare Ge and bare Ge) on Ge(001)-2×1", "sort": "dissociative adsorption", "process": "epitaxy on Ge from the vapour, or its doping, pretreatment or contamination", "equation": "H₂O(g) → OH* + H*", "surface": "Ge(001)-2×1: rows of dimers, eight to a cell. It is clean. The site is neighbouring atoms of two dimers in one row (Ge and Ge), which are bare. In the equation, * marks a group on the surface.", "molecules": ["water"], "series": [{"series": "dissociative adsorption, as the reaction changes (crystal: Ge; face: (001)-2×1; cover of the other sites: none; at neighbouring atoms of two dimers in one row (bare Ge and bare Ge))", "what_changes": "the reaction", "here": "H₂O(g) → OH* + H*"}, {"series": "dissociative adsorption, as the crystal changes (reaction: H₂O(g) → OH* + H*; face: (001)-2×1; cover of the other sites: none; site: neighbouring atoms of two dimers in one row)", "what_changes": "the crystal", "here": "Ge, at neighbouring atoms of two dimers in one row (bare Ge and bare Ge)"}, {"series": "dissociative adsorption, as the site changes (reaction: H₂O(g) → OH* + H*; crystal: Ge; face: (001)-2×1; cover of the other sites: none)", "what_changes": "the site", "here": "at neighbouring atoms of two dimers in one row (bare Ge and bare Ge)"}, {"series": "dissociative adsorption, as the site's atoms change (reaction: H₂O(g) → OH* + H*; crystal: Ge; face: (001)-2×1; cover of the other sites: none; site: neighbouring atoms of two dimers in one row)", "what_changes": "the site's atoms", "here": "at neighbouring atoms of two dimers in one row (bare Ge and bare Ge)"}], "method": {"slab": "The slab has 7 atomic layers, and was built at the bulk's r²SCAN+rVV10 lattice constants. Its lowest two layers are held, as is the underside's ending of H. The top's reconstruction and cover were chosen, and weren't tested against others. For this record DFT relaxed all but the 64 held atoms of the slab's 144 (Ge₁₁₂H₃₂), in a periodic cell of 16.00 by 16.00 Å at 90° (2.56 nm²) that is 25 Å high.", "dft": "Plane-wave PAW DFT in our DFT code, with a cutoff of 540 eV (around which the plane waves fade out), the single k-point (0.25, 0.25), Gaussian smearing of 0.02 eV and a dipole correction. Each gas is one molecule in a box, at the same cutoff. Structures were converged on r²SCAN+rVV10's own forces, to 0.03 eV/Å unless a doubt says otherwise, by our optimiser, in which a learned potential only chooses the next point. Each energy is then a single point with a search for lower electronic states, magnetic ones included. The values in HSE06-D3(BJ), rev-vdW-DF2 and RPBE are such single points on r²SCAN+rVV10's structures, and not those methods' own minima or saddles. RPBE has no dispersion term, so can put a state that dispersion binds, as it does a large adsorbed molecule, far too high.", "search": "Paths were searched with the potential PET-MAD (PET-MAD-S 1.6, learned from r²SCAN without spin), with D3(BJ) added. From 2 choices of reacting atoms it relaxed 112 poses with the bonds half made, tried to climb from 16 of them to saddles, and drove the bonds from 10 other starts, and found 23 paths, repeats included. 3 of the lowest paths were then tried in DFT. The record gives one that runs downhill from the gas if there is one, and otherwise the lowest, preferring those without side reactions. Each saddle has a negative curvature in DFT, and was followed down on both sides. A lower path, or another reaction altogether, may exist. Any barrier between the gas and the path's start wasn't searched for in DFT.", "zero_point_terms": "They are harmonic, from the vibrations of 10 atoms at and around the reacting bonds, with all the others held. Each is for r²SCAN+rVV10's own states, and needn't suit a method whose value is between others.", "warnings": "The optimiser's points go through the program's interface for dynamics, which can warn of a trajectory's energy whenever the search jumps to an unrelated structure. A real change of electronic state at a given structure shows against its single point, and is then listed as a doubt."}, "known_errors": ["This sort of step missed our check against measurements. Against 3 measured activation energies of hydrides' and HCl's sticking on Si(001) and Ge(001), with zero-point terms added and the lowest of our mechanisms for each, r²SCAN+rVV10 was off by 0.33 eV on average (98% of their mean size), and too low in each. On the same structures the error was 0.26 eV (77%) in HSE06-D3(BJ), 0.21 eV (62%) in rev-vdW-DF2, 0.19 eV (57%) in RPBE. An apparent activation energy of sticking is only a rough measure of the saddle's energy from the gas.", "In 94 random steps of this kind, a second search with two to four times the tries found a path more than 0.1 eV lower, or one with no barrier, in 6, where barriers averaged 1.0 eV. Six slower ones hadn't ended, and neither search can find a mechanism that wasn't among its routes.", "On our structures, mostly of non-metals, VASP's single points repeated 133 of r²SCAN+rVV10's barriers to 0.008 eV on average (1% of their mean size), and 159 reaction energies to 0.012 eV (1%). A finer k-mesh moved such values by under 0.01 eV on average (under 1%), and by 0.17 eV at most.", "Energies are electronic ones, extrapolated to no smearing, with no zero-point, thermal or entropy terms and no spin–orbit coupling. They hold for this slab and coverage, and the slab's size wasn't varied for this case."], "reacting_bonds": {"site_and_mechanism": "OH goes to a surface Ge atom and H to the other", "bonds_to_form": ["O145–Ge11", "H146–Ge15"], "bonds_to_break": ["O145–H146"]}, "outcome": "One saddle was found on the path.", "values": [{"quantity": "barrier", "definition": "The energy of the saddle less that of the path's start.", "eV": {"r²SCAN+rVV10": 0.77, "HSE06-D3(BJ)": 0.96, "rev-vdW-DF2": 0.77, "RPBE": 0.86}, "agreement": "The slab's 3 methods with dispersion span 0.19 eV, or 25% of r²SCAN+rVV10's value.", "zero_point_term_to_add_eV": {"r²SCAN+rVV10": -0.16}}, {"quantity": "saddle's energy from the gas", "definition": "The energy of the saddle less that of the reactants apart. It's negative where the saddle lies below the gas's level.", "eV": {"r²SCAN+rVV10": 0.13, "HSE06-D3(BJ)": 0.39, "rev-vdW-DF2": 0.29, "RPBE": 0.67}, "agreement": "The slab's 3 methods with dispersion agree on the sign, and span 0.26 eV, or 200% of r²SCAN+rVV10's value. RPBE, without dispersion, has the same sign as r²SCAN+rVV10.", "zero_point_term_to_add_eV": {"r²SCAN+rVV10": -0.07}}, {"quantity": "reverse barrier", "definition": "The energy of the saddle less that of the path's end.", "eV": {"r²SCAN+rVV10": 1.19, "HSE06-D3(BJ)": 1.26, "rev-vdW-DF2": 1.01, "RPBE": 1.1}, "agreement": "The slab's 3 methods with dispersion span 0.25 eV, or 21% of r²SCAN+rVV10's value.", "zero_point_term_to_add_eV": {"r²SCAN+rVV10": -0.05}}, {"quantity": "adsorption energy", "definition": "The energy of the path's start less that of the reactants apart. It's negative where the gas binds, before it reacts. Only places near the reacting sites were searched.", "eV": {"r²SCAN+rVV10": -0.65, "HSE06-D3(BJ)": -0.57, "rev-vdW-DF2": -0.48, "RPBE": -0.19}, "agreement": "The slab's 3 methods with dispersion agree on the sign, and span 0.17 eV, or 26% of r²SCAN+rVV10's value. RPBE, without dispersion, has the same sign as r²SCAN+rVV10.", "zero_point_term_to_add_eV": {"r²SCAN+rVV10": 0.09}}, {"quantity": "reaction energy", "definition": "The energy of the path's end less that of the reactants apart. It's negative where the step releases energy. The product is the minimum in which this path ends, and may not be the lowest.", "eV": {"r²SCAN+rVV10": -1.07, "HSE06-D3(BJ)": -0.88, "rev-vdW-DF2": -0.72, "RPBE": -0.43}, "agreement": "The slab's 3 methods with dispersion agree on the sign, and span 0.35 eV, or 33% of r²SCAN+rVV10's value. RPBE, without dispersion, has the same sign as r²SCAN+rVV10.", "zero_point_term_to_add_eV": {"r²SCAN+rVV10": -0.02}}], "rate_constants": {"about": "log₁₀ of rates in s⁻¹ over one saddle at one site, by harmonic transition-state theory. Each takes its method's energies, and r²SCAN+rVV10's quantum vibrations of the atoms that the zero-point terms cover, with those under 50 cm⁻¹ raised to that. The spread is that of the methods with dispersion. It isn't the whole error, since tunnelling, other paths, anharmonic motion and the other atoms' entropy are left out. None is given where a barrier is too low for the theory, or from a molecule that the method binds by under 3kT. They haven't been checked against measurements, and aren't rates of growth or etching.", "tables": [{"of": "From the gas over the saddle. It's for a free site and an ideal gas at 1 Torr, and holds while adsorbed molecules mostly desorb again. None is given where they would mostly fill the site.", "rates": [{"celsius": 300, "log10_per_second": {"r²SCAN+rVV10": 1.4, "HSE06-D3(BJ)": -0.9, "rev-vdW-DF2": -0.1, "RPBE": -3.4}, "spread_in_decades": 2.3}, {"celsius": 400, "log10_per_second": {"r²SCAN+rVV10": 1.5, "HSE06-D3(BJ)": -0.5, "rev-vdW-DF2": 0.2, "RPBE": -2.6}, "spread_in_decades": 2.0}, {"celsius": 500, "log10_per_second": {"r²SCAN+rVV10": 1.6, "HSE06-D3(BJ)": -0.2, "rev-vdW-DF2": 0.5, "RPBE": -2.0}, "spread_in_decades": 1.8}]}, {"of": "From the path's start over the saddle. The molecule can desorb instead, so this doesn't rank gases by how readily they react.", "rates": [{"celsius": 300, "log10_per_second": {"r²SCAN+rVV10": 6.3, "HSE06-D3(BJ)": 4.7, "rev-vdW-DF2": 6.4, "RPBE": null}, "spread_in_decades": 1.7}, {"celsius": 400, "log10_per_second": {"r²SCAN+rVV10": 7.1, "HSE06-D3(BJ)": 5.7, "rev-vdW-DF2": 7.1, "RPBE": null}, "spread_in_decades": 1.4}, {"celsius": 500, "log10_per_second": {"r²SCAN+rVV10": 7.7, "HSE06-D3(BJ)": 6.5, "rev-vdW-DF2": 7.7, "RPBE": null}, "spread_in_decades": 1.2}]}, {"of": "Backwards from the path's end over the saddle.", "rates": [{"celsius": 300, "log10_per_second": {"r²SCAN+rVV10": 2.2, "HSE06-D3(BJ)": 1.6, "rev-vdW-DF2": 3.8, "RPBE": 3.0}, "spread_in_decades": 2.2}, {"celsius": 400, "log10_per_second": {"r²SCAN+rVV10": 3.7, "HSE06-D3(BJ)": 3.2, "rev-vdW-DF2": 5.1, "RPBE": 4.4}, "spread_in_decades": 1.9}, {"celsius": 500, "log10_per_second": {"r²SCAN+rVV10": 4.8, "HSE06-D3(BJ)": 4.4, "rev-vdW-DF2": 6.0, "RPBE": 5.4}, "spread_in_decades": 1.6}]}]}, "states": {"about": "All of these are r²SCAN+rVV10's, unless a key names another method. An atom's number is its place in the cell, and a bonded neighbour is any atom within about 1.3 times the sum of the covalent radii, which at a saddle can be a mere contact. Energies count from the surface before the step, with any arriving gas far away. An imaginary wavenumber is from DFT's curvature along a direction that the optimiser's model gave, so its size is a lower limit. Stiff vibrations are the harmonic ones above 1300 cm⁻¹, of the atoms around the reacting bonds alone. Bader's charges are left out where their basins were doubtful, and on a slab with covalent bonds between like atoms, where their signs can mislead. Löwdin's are on another scale, and are too positive by the electrons that their orbitals miss, as their mean shows. A slab's gap and edges are those of the whole thin slab at its k-points, surface states and underside included, so they aren't the material's own. Those points omit Γ, so they can overstate even the slab's gap, and serve only to compare states. Where a molecule has no bound empty level, its LUMO is a state of its box. The dipole is the whole cell's, and is positive where its positive end is on top.", "in_order": [{"state": "the surface before the step", "is": "a minimum", "bonded_neighbours_Å": {"Ge11": "Ge27 2.44, Ge23 2.44, Ge12 2.53", "Ge15": "Ge27 2.53, Ge31 2.53, Ge16 2.53"}, "loewdin_charges_e": {"Ge11": 0.2, "Ge15": -0.09, "mean of all atoms": 0.03}, "gap_eV": {"r²SCAN+rVV10": 0.72, "HSE06-D3(BJ)": 1.07}, "band_edges_from_the_vacuum_eV": {"r²SCAN+rVV10": {"highest_filled": -5.14, "lowest_empty": -4.41}, "HSE06-D3(BJ)": {"highest_filled": -5.23, "lowest_empty": -4.15}}, "dipole_e_Å": -0.1}, {"state": "the arriving gas", "is": "a molecule of H₂O", "lengths_Å": {"O145–H146": 0.96}, "stiff_vibrations_per_cm": [1642, 3812, 3915], "bonded_neighbours_Å": {"O145": "H146 0.96, H147 0.96", "H146": "O145 0.96"}, "loewdin_charges_e": {"O145": -0.73, "H146": 0.43, "mean of all atoms": 0.04}, "homo_lumo_gap_eV": {"r²SCAN+rVV10": 7.22, "HSE06-D3(BJ)": 7.97}}, {"state": "the path's start", "is": "a minimum", "energy_eV": -0.65, "lengths_Å": {"O145–Ge11": 2.21, "H146–Ge15": 3.1, "O145–H146": 0.97}, "stiff_vibrations_per_cm": [1618, 3645, 3766], "bonded_neighbours_Å": {"Ge11": "O145 2.21, Ge27 2.46, Ge23 2.46, Ge12 2.55", "Ge15": "Ge16 2.52, Ge31 2.52, Ge27 2.53", "O145": "H147 0.97, H146 0.97, Ge11 2.21", "H146": "O145 0.97"}, "loewdin_charges_e": {"Ge11": 0.28, "Ge15": -0.18, "O145": -0.59, "H146": 0.43, "mean of all atoms": 0.03}, "gap_eV": {"r²SCAN+rVV10": 0.74, "HSE06-D3(BJ)": 1.09}, "dipole_e_Å": 0.25}, {"state": "the saddle", "is": "a saddle", "energy_eV": 0.13, "lengths_Å": {"O145–Ge11": 1.95, "H146–Ge15": 1.75, "O145–H146": 1.43}, "angles_deg": {"H146–O145–Ge11": 107, "O145–H146–Ge15": 149}, "imaginary_wavenumber_per_cm": 1143, "stiff_vibrations_per_cm": [3766], "bonded_neighbours_Å": {"Ge11": "O145 1.95, Ge27 2.45, Ge23 2.53, Ge12 2.57", "Ge15": "H146 1.75, Ge27 2.47, Ge16 2.48, Ge31 2.50", "O145": "H147 0.97, Ge11 1.95", "H146": "Ge15 1.75"}, "loewdin_charges_e": {"Ge11": 0.38, "Ge15": -0.08, "O145": -0.64, "H146": 0.17, "mean of all atoms": 0.03}, "gap_eV": {"r²SCAN+rVV10": 0.74, "HSE06-D3(BJ)": 1.09}, "dipole_e_Å": 0.09}, {"state": "the path's end", "is": "a minimum", "energy_eV": -1.07, "lengths_Å": {"O145–Ge11": 1.81, "H146–Ge15": 1.54, "O145–H146": 3.93}, "stiff_vibrations_per_cm": [2066, 3817], "bonded_neighbours_Å": {"Ge11": "O145 1.81, Ge27 2.46, Ge23 2.48, Ge12 2.59", "Ge15": "H146 1.54, Ge31 2.45, Ge27 2.45, Ge16 2.50", "O145": "H147 0.96, Ge11 1.81", "H146": "Ge15 1.54"}, "loewdin_charges_e": {"Ge11": 0.49, "Ge15": 0.11, "O145": -0.73, "H146": 0.0, "mean of all atoms": 0.03}, "gap_eV": {"r²SCAN+rVV10": 0.74, "HSE06-D3(BJ)": 1.08}, "dipole_e_Å": -0.07}]}, "structures": {"about": "Positions in Å of the reacting groups and the atoms that hold them, with the vacuum along +z. The slab is periodic in its plane, so two bonded atoms may be printed a cell apart. The minima and saddles are r²SCAN+rVV10's.", "the path's start": "Ge11 8.92 8.01 15.02; Ge12 11.37 8.01 15.73; Ge15 8.62 11.96 15.71; Ge16 11.01 12.00 14.91; Ge23 8.09 5.87 14.13; Ge27 8.11 10.12 14.05; Ge31 8.08 13.86 14.14; O145 8.10 8.32 17.05; H146 7.95 9.28 17.10; H147 8.82 8.13 17.67", "the saddle": "Ge11 8.91 8.19 15.21; Ge12 11.41 8.06 15.76; Ge15 8.69 11.83 15.45; Ge16 11.10 11.98 14.88; Ge23 8.08 5.99 14.26; Ge27 8.16 10.05 13.81; Ge31 8.03 13.89 14.20; O145 8.21 9.10 16.78; H146 8.35 10.51 16.55; H147 8.70 8.89 17.58", "the path's end": "Ge11 8.85 7.98 15.36; Ge12 11.40 7.99 15.78; Ge15 8.73 11.99 15.27; Ge16 11.20 11.98 14.90; Ge23 8.12 5.94 14.15; Ge27 8.07 9.95 14.09; Ge31 8.06 14.01 14.06; O145 7.99 8.14 16.94; H146 8.39 12.04 16.77; H147 8.43 7.63 17.63"}, "run_times": ["relaxations with the learned potential PET-MAD and D3(BJ) (144 atoms): 27 s on 8 vCPUs (AMD EPYC).", "r²SCAN+rVV10 relaxation in our DFT code, with the learned potential PET-MAD choosing the steps, 9 runs (144 to 149 atoms): 76 to 957 s each on 16 vCPUs (AMD EPYC, Intel Xeon).", "r²SCAN+rVV10 single point in our DFT code, with a search for lower electronic states, 10 runs (144 to 147 atoms): 153 to 1,156 s each on 16 vCPUs (AMD EPYC, Intel Xeon).", "search for the step's paths with the learned potential PET-MAD and D3(BJ) (147 atoms): 3,249 s on 16 vCPUs (AMD EPYC).", "r²SCAN+rVV10 relaxation of a molecule in our DFT code, with the learned potential PET-MAD choosing the steps (3 atoms): 17 s on 8 vCPUs (AMD EPYC).", "r²SCAN+rVV10 single point of a molecule in our DFT code, with a search for lower electronic states (3 atoms): 13 s on 8 vCPUs (AMD EPYC).", "r²SCAN+rVV10 search for saddles and their ends in our DFT code, with the learned potential PET-MAD choosing the steps (147 atoms): 2,715 s on 16 vCPUs (Intel Xeon).", "rev-vdW-DF2 single point of a molecule in our DFT code, with a search for lower electronic states (3 atoms): 9 s on 8 vCPUs (AMD EPYC).", "RPBE single point of a molecule in our DFT code, with a search for lower electronic states (3 atoms): 5 s on 8 vCPUs (AMD EPYC).", "HSE06-D3(BJ) single point of a molecule in our DFT code, with a search for lower electronic states (3 atoms): 10 s on 8 vCPUs (AMD EPYC).", "rev-vdW-DF2 single point in our DFT code, with a search for lower electronic states (144 atoms): 185 s on 16 vCPUs (AMD EPYC).", "RPBE single point in our DFT code, with a search for lower electronic states (144 atoms): 286 s on 16 vCPUs (Intel Xeon).", "HSE06-D3(BJ) single point in our DFT code, with a search for lower electronic states (144 atoms): 44 s on one H100.", "rev-vdW-DF2 single points on 3 structures in our DFT code, with a search for lower electronic states (147 atoms): 1,033 s on 16 vCPUs (Intel Xeon).", "RPBE single points on 3 structures in our DFT code, with a search for lower electronic states (147 atoms): 527 s on 16 vCPUs (AMD EPYC).", "HSE06-D3(BJ) single points on 3 structures in our DFT code, with a search for lower electronic states (147 atoms): 127 s on one H100.", "r²SCAN+rVV10 force constants by finite differences in our DFT code, 4 runs (144 to 147 atoms): 1,895 to 2,466 s each on 16 vCPUs (AMD EPYC, Intel Xeon).", "r²SCAN+rVV10 force constants by finite differences in our DFT code (3 atoms): 33 s on 8 vCPUs (AMD EPYC)."]}